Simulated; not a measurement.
{"formula": "RbTl2VBr6", "space_group": "R-3", "property": "relaxed structure and formation energy", "method": {"name": "r²SCAN+U+rVV10 (U = 1 eV on V)", "program": "our DFT code", "known_error": "On oxides and halides with a U in our tests, it missed measured formation enthalpies by 0.03 eV per atom and volumes by 2% on average. Its competing phases and elements may have used any of our builds. Put on one zero, their energies agreed within 0.13 meV per atom in nine of ten, but about one magnetic run in fifty ended in another state."}, "notes": ["A learned potential took the relaxation's first steps, and DFT finished it. No distortion of lower symmetry was looked for, except any that an order of spins or orbitals brings, so the crystal may be unstable against one.", "The values with spin–orbit coupling rest on a further run, with no atom moved and the spins started along c. All the others leave it out. In our tests on six compounds, our DFT code and VASP differed by 0.01 eV per atom on average in the coupling's effect on the formation energy.", "The hull is built from a list of measured and predicted phases of these elements, in the same method. Most of those were relaxed by a learned potential and then loosely by DFT, which in a few left the potential's cell as it was.", "The energies of the metals with a U, and of O₂, F₂ and Cl₂, each have a shift that is fitted to measured formation enthalpies.", "The formation energy is relative to bcc Rb, hcp Tl, V's fitted energy and solid Br₂.", "Our list of phases has no other structure of this formula, so none was compared.", "In our tests on five chlorides and bromides, the gap in r²SCAN with a U was up to 1.5 eV too narrow.", "r²SCAN+U+rVV10 can choose the wrong magnetic order, or give one to a crystal that really has none."], "caution": "Some of these results are doubtful; see the notes after them.", "values": {"formation_energy_eV_per_atom": -1.174, "energy_above_hull_meV_per_atom": 50, "band_gap_eV": 1.32, "gap_is_direct": false, "least_direct_gap_eV": 1.4, "density_g_per_cm3": 4.99, "volume_Å3_per_atom": 34.13, "magnetic_order": "ferromagnetic", "kind_of_order_is_decided_in_this_method": false, "net_moment_μB_per_formula_unit": 2.0, "formation_energy_with_spin_orbit_eV_per_atom": -1.136, "band_gap_with_spin_orbit_eV": 1.3, "dimensions_of_bonding": 3, "is_polar": false, "nearest_neighbours_Å": {"V–Br": 2.55, "Rb–Br": 3.3, "Tl–Br": 3.3}, "neighbours": {"Rb": "6 Br at 3.30 Å", "Tl": "6 Br (3 at 3.30 and 3 at 3.36 Å)", "V": "6 Br at 2.55 Å [VBr₆ octahedron]", "Br": "1 V at 2.55 Å, 2 Tl at 3.30 and 3.36 Å and 1 Rb at 3.30 Å"}, "lowest_mixture_of_other_formulas": [{"formula": "Rb3V2Br9", "space_group": "P6_3/mmc", "share_of_atoms": 0.467, "formation_energy_eV_per_atom": -1.499, "structure_is_from": "the Materials Project"}, {"formula": "TlBr", "space_group": "Pm-3m", "share_of_atoms": 0.3, "formation_energy_eV_per_atom": -0.954, "structure_is_from": "the Materials Project"}, {"formula": "Tl3V2Br9", "space_group": "P6_3/mmc", "share_of_atoms": 0.233, "formation_energy_eV_per_atom": -1.018, "structure_is_by_analogy": true}], "energy_above_that_mixture_meV_per_atom": 50}, "structure": {"cell": {"a": 8.306, "c": 17.135}, "sites": [["Rb", "3a", 0, 0, 0], ["Tl", "6c", 0, 0, 0.2656], ["V", "3b", 0, 0, 0.5], ["Br", "18f", 0.0331, 0.2666, 0.5853]], "relaxed_in": "r²SCAN+U+rVV10 (U = 1 eV on V)", "before_relaxation": {"source": "a calculated one from the Alexandria database", "space_group": "R3", "cell": {"a": 7.995, "c": 20.357}, "sites": [["Rb", "3a", 0, 0, 0], ["Tl", "3a", 0, 0, 0.2027], ["Tl", "3a", 0, 0, 0.7147], ["V", "3a", 0, 0, 0.5088], ["Br", "9b", 0.022, 0.7535, 0.5844], ["Br", "9b", 0.0876, 0.3844, 0.1047]]}}, "notes_on_the_results": {"notes": ["The crystal's relaxation moved far from the starting structure.", "The crystal's relaxation began in space group R3 with 10 atoms in the primitive cell, and ended within 0.03 Å of the higher symmetry of space group R-3.", "Through its 6 Br, Tl shares a face with 1 V, edges with 3 Tl, and corners with 3 V. Through its 6 Br, V shares faces with 2 Tl, and corners with 6 Tl. That count leaves out Rb.", "The magnetic order is undecided, since the lowest states are too close to rank with confidence. The spins lie 7.5 Å or more apart and hardly couple, so they would be paramagnetic at all but the lowest temperatures.", "The gap depends on the order: in r²SCAN+U+rVV10 and on the same k-points, another state, with opposed spins and no net moment, has a gap that is 0.08 eV wider.", "Occupations of the d shells' natural orbitals, out of 1 for each spin, with U = 1 eV on V: V, majority 0.99 × 2, 0.31 × 2, 0.15 and minority 0.24 × 2, 0.09, 0.06 × 2.", "The electrons with a U may settle in several states, and this is the lowest that a search found in this cell.", "The band gap is indirect, from the zone-boundary point k = (0.5, 0, 0.5) to Γ. Both edges of the gap belong to the majority spin. The least direct gap within one spin lies at the zone-boundary point k = (0.5, 0, 0.5). Here k is in the reciprocal axes of the conventional cell."]}, "run_times": {"relaxation_and_ground_state": ["The learned potential PET-OMat, first guess at the structure, which DFT may not use (10 atoms): 6 s on 4 vCPUs (AMD EPYC).", "Our DFT code, r²SCAN+U+rVV10 single point, 7 runs (10 atoms): from 12 s (3×3×3 k-mesh, light settings) to 31 s (3×3×3 k-mesh, spin-polarised) on 4 vCPUs (Intel Xeon), summing to 2.5 min.", "Our DFT code, r²SCAN+U+rVV10 single point, 6 runs (20 atoms, spin-polarised, light settings): from 7 s (16 k-points) to 25 s (32 k-points) on 16 vCPUs, summing to 83 s.", "Our DFT code, r²SCAN+U+rVV10 search for the lowest filling of the orbitals, 2 runs (10 atoms, spin-polarised, light settings): 21 s (9 k-points) and 7.3 min (2×2×2 k-mesh) on 4 vCPUs (Intel Xeon).", "Our DFT code, r²SCAN+U+rVV10 relaxation, 6 runs (spin-polarised): from 9 s (10 atoms, 3×3×3 k-mesh, 2 steps) to 1.8 min (20 atoms, 108 k-points, 2 steps) on 16 vCPUs, summing to 3.8 min.", "Our DFT code, r²SCAN+U+rVV10 single point with band energies, 2 runs (10 atoms, 6×6×6 k-mesh, spin-polarised): 22 s (bands at 26 k-points) and 31 s (bands at 46 k-points) on 16 vCPUs (Intel Xeon).", "Our DFT code, r²SCAN+U+rVV10 single point with band energies (10 atoms, 3×3×3 k-mesh, bands at 13 k-points, spin-polarised): 31 s on 4 vCPUs (Intel Xeon).", "Our DFT code, r²SCAN+U+rVV10+SOC single point with band energies (10 atoms, 3×3×3 k-mesh, bands at 13 k-points): 26 s on 16 vCPUs (Intel Xeon).", "Together these used 2.5 vCPU-hours."]}}